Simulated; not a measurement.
{"formula": "AgMnInTe3", "space_group": "Cm", "property": "effective masses", "method": {"name": "r²SCAN+rVV10 without spin–orbit coupling or phonons, as the bare bands' conductivity masses, averaged over each edge's carriers at 300 K", "program": "The DFT code and BoltzTraP2 26.3.1", "known_error": "We have no test on magnets, whose masses depend strongly on the functional."}, "notes": ["A carrier's mass is the harmonic mean over directions.", "The distance to the next band is the least at one k-point, among the states within 0.1 eV of the edge.", "Spin–orbit coupling on its heavy atoms can change the masses markedly.", "The moments are held in their order, which a real crystal may have lost at 300 K. Another order, even of nearly the same energy, can halve or double a heavy mass.", "The remaining notes are on the crystal's structure and ground state.", "Without a U, the gap in r²SCAN+rVV10 of a compound with moments on an open d shell can be several times too narrow.", "r²SCAN+rVV10 can choose the wrong magnetic order, or give one to a crystal that really has none."], "values": {"electron_mass_mₑ": 0.24, "electron_masses_by_direction_mₑ": {"along b": 0.17, "at 16° from [10−1]": 0.26, "at 30° from [101]": 0.38}, "electron_density_of_states_mass_mₑ": 0.24, "effective_density_of_conduction_states_at_300_K_per_cm3": 3e+18, "distance_to_the_next_conduction_band_of_its_spin_eV": 0.4, "hole_mass_mₑ": 0.69, "hole_masses_by_direction_mₑ": {"along b": 0.27, "along c": 1.8, "normal to the bc plane": 25}, "hole_density_of_states_mass_mₑ": 2.1, "effective_density_of_valence_states_at_300_K_per_cm3": 7.6e+19, "distance_to_the_next_valence_band_of_its_spin_eV": 0.17}, "structure": {"cell": {"a": 14.939, "b": 4.511, "c": 6.404, "beta": 115.21}, "sites": [["Ag", "2a", 0, 0, 0], ["Mn", "2a", 0.3362, 0, 0.3369], ["In", "2a", 0.6657, 0, 0.6827], ["Te", "2a", 0.17, 0, 0.4168], ["Te", "2a", 0.4946, 0, 0.7472], ["Te", "2a", 0.8357, 0, 0.1008]], "relaxed_in": "r²SCAN+rVV10", "starting_structure": "a calculated one, made by putting other elements into a structure from the Materials Project or the Crystallography Open Database and relaxing it with the learned potential PET-OMat"}, "ground_state": {"method": "r²SCAN+rVV10", "program": "dft", "energy_above_hull_meV_per_atom": 21, "magnetic_order": "antiferromagnetic"}, "notes_on_the_results": {"notes": ["The magnetic cell is twice as large as the crystal's primitive cell. That folds the bands, so the next band can be the same one, brought from another wavevector."]}, "run_times": {"this_property": ["r²SCAN+rVV10 single point with band energies, 5 runs (12 atoms, 100 k-points, spin-polarised): from 58 s (bands at 74 k-points) to 2.0 min (bands at 292 k-points) on 16 vCPUs (AMD EPYC), summing to 8.2 min.", "BoltzTraP2, band interpolation and Boltzmann transport (12 atoms, 10 bands, 603 irreducible k-points): 8 s on 4 vCPUs (Intel Xeon).", "Together these used 2.2 vCPU-hours."]}}